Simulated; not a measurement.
{"property": "capture of carriers at a defect's level", "host": "α-quartz SiO₂", "formula": "SiO2", "space_group": "P3_221", "defect": "an interstitial B", "symbol": "B_i", "level": "(0/-1)", "method": "Every value is calculated by DFT, and not measured, in our plane-wave PAW DFT code. Each is under its method's name: the screened hybrid HSE06; DD-r²SCAN, which is r²SCAN with a share of 1/ε∞ = 0.417 of unscreened exact exchange; the middle-range hybrid HISS; or plain r²SCAN, whose gap is too narrow. The cell has 144 sites, on r²SCAN's lattice, with one mean-value k-point and smooth cutoffs centred on 510 eV (HSE06 and HISS) and 540 eV (DD-r²SCAN and r²SCAN). Each charge's start came from a search of many sites, shapes and spins in r²SCAN and HSE06. HSE06 relaxed those starts. To find two states that a downhill path joins, one charge's structure is then given the other charge and relaxed. Each method relaxed both states at those spins, and followed each along the line through the minima, with closed shells kept unpolarised. Lower electronic states were searched for at both minima's structures, and not at the other points. The points take a looser SCF tolerance than the default, which moved a test's energy by under 0.2 meV. Where the carrier leaves its orbital on the defect, the difference of the two curves is extended as a straight line. Levels have Kumagai and Oba's correction (Phys. Rev. B 89, 195205), and count from that method's own band edges. The ions beyond the cell are added, as a second vibration that a point charge displaces, to the relaxation energies, Huang–Rhys factors, light, barriers and cross-sections. Cross-sections follow Alkauskas, Yan and Van de Walle (Phys. Rev. B 90, 075202), on each method's anharmonic curves. All take HSE06's electron–phonon coupling with the bands within 26 meV of the edge, uncorrected for the cell's charge, and a point charge's Sommerfeld factor at HSE06's harmonic mean mass. That analysis is by our own code. There is no spin–orbit coupling, dispersion term, vibrational entropy or narrowing of the gap by vibrations.", "lab_check": {"result": "This kind missed most of the marks that were set before it was compared with measurements. Only its levels passed. The figures are HSE06's, mostly for Si, Ge and GaN, and no gate oxide or silicon nitride was checked.", "levels": "Passed in HSE06 and DD-r²SCAN, and missed in the other two. 55 of 57 were found, and missed by 0.13 eV on average (10% of the gap), and by up to 0.67. DD-r²SCAN's missed by 0.13, HISS's by 0.18 and r²SCAN's by 0.28. Differences within a host missed by 0.14 eV, which is 90% of their mean size, though those over 0.2 eV had the right sign in 93% of pairs. The only three in oxides (Ga₂O₃ and ZnO) were all about 0.4 eV too shallow (34 to 71% of their depth). HSE06's gaps of GaN and AlN are 8% too narrow, and the other hybrids' 5 to 16% too wide. Oxides' gaps may be further off.", "relaxation_energies": "Missed. 20 were too large by 0.17 eV on average (53% of the measured mean), as an offset and not a factor, and the other hybrids' were larger still. In GaN about 0.07 eV of that comes from how the measured ones are defined. Changes within a host were good to 28%, and those over 0.1 eV had the right sign in 96% of pairs. Ten phonon energies were 37% too low, largely as they leave out the ions beyond the cell.", "light": "Missed. All 16 energies were too low, by 0.45 eV on average (17%; DD-r²SCAN's missed by 12% and HISS's by 11%) and by up to 1.3 in ZnO, though changes over 0.2 eV within a host all had the right sign. Ten widths in GaN were within 11% on average, but their order was unreliable.", "cross_sections": "Missed badly. 30 of 44 got a value. The 16 that release under three times their relaxation energy were off by a median factor of 10, and by up to 10⁵. The other 14 were off by a median factor of about 6,000, and by up to 10¹⁰ or more, nearly all too low, as were all 7 at attractive centres.", "barriers": "Missed. The cross-sections' own had a value for only 11, which missed by 0.02 eV on average, or as much as their size. Of the 16 classical barriers on the curves, 8 were under 0.1 eV, and the rest were 0.12 to 2.3 eV. So a high barrier or a small cross-section here doesn't show that the real capture is slow."}, "known_error": "A random sample, of 69 levels of 25 defects, was repeated in HSE06 in a cell about twice as large, at one k-point. In gaps over 2 eV the levels moved by 0.3% of the gap on average, the relaxation energies by 1.5% of their mean and the barriers by 5% of theirs. In narrower gaps those were 1.3%, 7% and 27%, the last mostly in a few cases. Cross-sections typically moved under twofold, but at worst by over 10⁵ (in Ge). By the later, fuller set of those repeats, about one in nine distances between the minima, and one in seven Huang–Rhys factors, moved by 10% or more. Searching 26 crossings in all coordinates changed their barriers by about 20% of their mean, and lowered 5 by over 0.1 eV. In a small cell, VASP's HSE06 repeated 172 sums of the two relaxation energies to 0.3% of their mean in the wider gaps, and to 0.5% in the narrower. In one more it ended in another electronic state, and was 55% higher. A barrier that rests on an extended curve is rough. Searching 47 defects again, with three times the random moves, found a state that was over 0.1 eV lower at 5 of their 154 stable charges (3%), all in oxides.", "definitions": "Q is the mass-weighted distance along the straight line from the higher charge's minimum (x = 0) to the lower's (x = 1). A charge's relaxation energy is its energy at the other's structure above its own minimum. Its phonon energy is from the cell's curvature along Q about that minimum, and its Huang–Rhys factor counts the phonons in its relaxation. A barrier on the curves is the least classical energy at which the two states meet, with the carrier at its band's edge. Tunnelling or a crossing off the line can make a real activation energy far lower, and a repulsive centre's field adds to it. Marcus's is (released − λ)²/4λ, for the mean relaxation energy λ, where the two are within twofold. A capture is inverted if it releases more than the final charge's relaxation energy. Light's energies are vertical ones, between the level and that band's edge. They're given where they lie in the gap and both charges keep the carrier on the defect, and don't show that it glows. A width is at half height, for a Gaussian. It takes one vibration along the line for all those in the cell, and so is narrower than they would give wherever soft and stiff ones both take part. A cross-section is for direct capture by many phonons alone, into one final structure, and is the coefficient over √(3kT/m), with the density-of-states mass. It leaves out capture through excited or hydrogen-like states, other vibrations, Auger capture and light, so a real one can be far larger. The carrier is taken to be in its band, though many oxides trap holes by themselves. A host's atom between the sites, with an empty site beside it, has sometimes just swung aside by about 1 Å, with its bonds whole. A small v is a vacancy.", "notes_with_values_in_HSE06_unless_they_name_another_method": ["Some of these results are doubtful; see the notes after them."], "band_gap_eV": {"HSE06": 7.82, "DD-r²SCAN": 10.58, "HISS": 8.97, "r²SCAN": 6.61}, "level_above_valence_band_eV": {"HSE06": 4.33, "DD-r²SCAN": 6.16, "HISS": 5.02, "r²SCAN": 3.61}, "distance_between_the_minima_u½Å": {"HSE06": 7.1, "DD-r²SCAN": 7.52, "HISS": 7.27, "r²SCAN": 7.08}, "longest_move_of_an_atom_Å": {"HSE06": 1.29, "DD-r²SCAN": 1.39, "HISS": 1.33, "r²SCAN": 1.28}, "part_of_each_relaxation_energy_from_ions_beyond_the_cell_eV": 0.33, "states": [{"charge": 0, "net_spin_μB": 1, "structure_in_HSE06": "One O lies between the sites, with 1 B at 1.25 Å, 4 Si at 2.40 to 3.01 Å and 6 O at 2.55 to 3.05 Å. One B lies 0.32 Å from a 2-fold site of O, with 1 O at 1.25 Å and 2 Si at 1.96 to 2.02 Å. Those two atoms are 1.25 Å apart.", "relaxation_energy_eV": {"HSE06": 1.49, "DD-r²SCAN": 1.7, "HISS": 1.61, "r²SCAN": 1.43}, "phonon_energy_meV": {"HSE06": 32, "DD-r²SCAN": 35, "HISS": 33, "r²SCAN": 31}, "Huang_Rhys_factor": {"HSE06": 39.0, "DD-r²SCAN": 42.0, "HISS": 41.0, "r²SCAN": 38.0}}, {"charge": -1, "net_spin_μB": 0, "structure_in_HSE06": "One O lies between the sites, with 1 B at 1.31 Å and 1 Si at 1.78 Å. One B lies 0.42 Å from a 2-fold site of O, with 1 O at 1.31 Å and 2 Si at 1.96 to 1.98 Å. Those two atoms are 1.31 Å apart.", "relaxation_energy_eV": {"HSE06": 1.99, "DD-r²SCAN": 2.21, "HISS": 2.18, "r²SCAN": 1.86}, "phonon_energy_meV": {"HSE06": 43, "DD-r²SCAN": 45, "HISS": 45, "r²SCAN": 42}, "Huang_Rhys_factor": {"HSE06": 41.0, "DD-r²SCAN": 44.0, "HISS": 44.0, "r²SCAN": 39.0}}], "electron_capture": {"reaction": "B_i(0) + e⁻ → B_i(-1)", "centre": "neutral", "energy_released_eV": {"HSE06": 3.49, "DD-r²SCAN": 4.42, "HISS": 3.96, "r²SCAN": 2.99}, "barrier_on_the_curves_eV": {"HSE06": "not found, as the level stops moving", "DD-r²SCAN": "not found, as the level stops moving", "HISS": "not found, as the level stops moving", "r²SCAN": "not found, as the level stops moving"}, "Marcus's_barrier_eV": {"HSE06": 0.44, "DD-r²SCAN": 0.78, "HISS": 0.56, "r²SCAN": 0.28}, "emitted_light_eV": {"HSE06": 1.5, "DD-r²SCAN": 2.21, "HISS": 1.78, "r²SCAN": 1.13}, "absorbed_light_that_frees_the_carrier_eV": {"HSE06": 4.98, "DD-r²SCAN": 6.12, "HISS": 5.57, "r²SCAN": 4.42}, "no_cross_section": "The curves give none."}, "hole_capture": {"reaction": "B_i(-1) + h⁺ → B_i(0)", "centre": "attractive", "energy_released_eV": {"HSE06": 4.33, "DD-r²SCAN": 6.16, "HISS": 5.02, "r²SCAN": 3.61}, "barrier_rests_on_an_extended_curve_in": "DD-r²SCAN", "barrier_on_the_curves_eV": {"HSE06": "not found, as too few points count", "DD-r²SCAN": "over 2.5", "HISS": "not found, as too few points count"}, "Marcus's_barrier_eV": {"HSE06": 0.97, "DD-r²SCAN": 2.26, "HISS": 1.29, "r²SCAN": 0.59}, "emitted_light_eV": {"HSE06": 2.85, "DD-r²SCAN": 4.46, "HISS": 3.41, "r²SCAN": 2.19}, "its_width_at_0_K_eV": {"HSE06": 0.58, "DD-r²SCAN": 0.59, "HISS": 0.59, "r²SCAN": 0.57}, "absorbed_light_that_frees_the_carrier_eV": {"HSE06": 6.32, "DD-r²SCAN": 8.37, "HISS": 7.2, "r²SCAN": 5.47}, "doubts_on_the_cross_section": "An attractive centre often captures much faster through its hydrogen-like states.", "direct_multiphonon_cross_section_at_300_K_cm²": {"DD-r²SCAN": "under 1e-24", "r²SCAN": 1.1e-20}, "in_HSE06": {"coupling_eV_per_u½Å": 0.03, "coupling_taken_at": "B_i(0)", "Sommerfeld_factor_at_300_K": 63.0}}, "agreement_between_methods": {"the_level_lies": {"in the gap's upper half": "HSE06, DD-r²SCAN, HISS and r²SCAN"}, "the_electron's_capture_is": {"inverted": "HSE06, DD-r²SCAN, HISS and r²SCAN"}, "the_hole's_capture_is": {"inverted": "HSE06, DD-r²SCAN, HISS and r²SCAN"}, "range_of_λ_among_the_hybrids_as_percent_of_its_mean": 12}, "atoms_in_HSE06": {"orbital_that_takes_the_carrier": "By Löwdin's projections at x = 0.5 and one k-point, which can make like atoms differ, it has 36% on O1 (mostly p), 17% on B1 (mostly p), 17% on Si2 (mostly s) and 12% on Si1 (mostly s), and 0% on the half of the atoms that is furthest from the defect.", "bonds_and_near_distances_that_change_most_Å_from_0_to_-1": ["Si3–O1 2.834 → 1.780", "O1–Si2 2.40 → 2.95", "Si3–O5 1.614 → 1.726", "O1–B1 1.247 → 1.308", "Si3–O2 1.613 → 1.666", "Si3–O3 1.618 → 1.666", "Si4–O4 1.616 → 1.569"], "columns": "atom | place at x = 0, in Å from the defect's middle | move to x = 1, in Å | moments at x = 0 and 1, in μB | Bader charges likewise", "nearest_atoms": ["B1 | -0.25 0.57 0.01 | -0.13 -0.11 -0.33 | 0.17 0.00 | 0.06 -0.30", "O1 | 0.25 -0.57 -0.01 | -0.18 0.24 -1.25 | 0.38 0.00 | -1.32 -1.58", "Si1 | 0.10 2.34 -0.77 | 0.00 -0.02 0.02 | 0.10 0.00 | 3.16 3.05", "Si2 | -1.68 -0.02 1.31 | 0.10 -0.04 -0.14 | 0.20 0.00 | 3.09 3.05", "O2 | 1.50 -1.76 -1.94 | 0.13 -0.21 -0.07 | 0.01 0.00 | -1.67 -1.67", "O3 | -1.05 -2.45 -1.37 | -0.02 -0.06 0.08 | 0.00 0.00 | -1.67 -1.67", "Si3 | -0.01 -1.91 -2.49 | 0.01 0.15 0.17 | 0.00 0.00 | 3.35 3.37", "O4 | -0.53 -0.52 -3.10 | 0.01 -0.21 -0.38 | 0.00 0.00 | -1.68 -1.67", "O5 | 0.03 -3.00 -3.68 | -0.05 -0.07 0.24 | 0.00 0.00 | -1.67 -1.66", "Si4 | -1.44 0.11 -4.29 | -0.04 -0.01 -0.12 | 0.00 0.00 | 3.35 3.35"]}, "curves_in_HSE06": {"columns": "x | Q in u½Å | the cell's energy in eV above its own minimum, of B_i(0) | of B_i(-1). Brackets mark a point that the curve leaves out, as one charge's electrons are changing their state there or before it, and a dash one that wasn't obtained.", "points": ["-0.56 | -3.98 | 2.583 | 4.303", "-0.42 | -2.95 | 1.400 | 3.143", "-0.28 | -2.00 | 0.616 | 2.372", "-0.16 | -1.17 | 0.198 | 1.938", "0.00 | 0.00 | 0.000 | 1.656", "0.10 | 0.71 | 0.056 | 1.613", "0.20 | 1.42 | 0.191 | 1.607", "0.30 | 2.13 | 0.351 | 1.582", "0.40 | 2.84 | 0.488 | 1.492", "0.50 | 3.55 | 0.572 | 1.311", "0.60 | 4.26 | 0.604 | 1.038", "0.70 | 4.97 | 0.615 | 0.704", "0.80 | 5.68 | 0.663 | 0.367", "0.90 | 6.39 | 0.819 | 0.105", "1.00 | 7.10 | 1.155 | 0.000", "1.12 | 7.95 | 1.857 | 0.182", "1.21 | 8.62 | 2.663 | 0.615", "1.32 | 9.36 | (3.728) | 1.399", "1.43 | 10.15 | (4.927) | 2.576"]}, "host_crystal": {"primitive_cell_Å": ["4.9192 0.0000 0.0000", "-2.4596 4.2602 0.0000", "0.0000 0.0000 5.4160"], "supercell_matrix": [[-2, 1, 0], [-2, -3, 0], [2, 1, 2]], "nearest_image_Å": 13, "means_over_directions_in_r²SCAN": {"optical_permittivity": 2.4, "static_permittivity": 4.5, "mean_longitudinal_optical_phonon_meV": 124}, "masses_of_one_band_and_valley_in_HSE06": {"electron": {"density_of_states": 0.49, "harmonic_mean": 0.49}, "hole": {"density_of_states": 4.2, "harmonic_mean": 3.0}}}, "notes_on_the_results": {"notes_with_values_in_HSE06_unless_they_name_another_method": ["This B_i(0) lies 0.23 eV above the lowest that was found at that charge, and so is metastable. The level between the two charges' lowest states is at 4.57 eV from the valence band's edge.", "B_i(0) is never the lowest charge (a negative U), by at least 0.20 eV: +1 and -1 are equal at 4.77 eV from the valence band's edge.", "In B_i(-1) the added B has taken a site of O, and the atom between the sites is the O that it ousted.", "In HSE06, DD-r²SCAN, HISS and r²SCAN the level stops moving along the line before it reaches the conduction band. An excited state, which an extended curve may follow, or other motions could still take it there, so this doesn't show that electrons are captured slowly.", "In HSE06, DD-r²SCAN, HISS and r²SCAN an atom moves by over 0.6 Å, so one straight vibration describes the change only roughly.", "A level that involves a strongly relaxed state can depend on the cell. "]}, "run_times": ["HSE06 relaxation and search for lower electronic states in our DFT code, 4 runs (145 atoms): 18 to 26 s each on one H100.", "HSE06 in our DFT code: both charges' relaxations, the points of both curves, and the searches for lower electronic states (145 atoms): 149 s on one H100.", "HSE06 relaxation of the perfect supercell, and band edges in the primitive cell, in our DFT code (144 atoms): 15 s on one H200.", "HSE06 electron–phonon couplings with the band edges in our DFT code (145 atoms): 112 s on one H100.", "DD-r²SCAN in our DFT code: both charges' relaxations, the points of both curves, and the searches for lower electronic states (145 atoms): 223 s on one H100.", "DD-r²SCAN relaxation of the perfect supercell, and band edges in the primitive cell, in our DFT code (144 atoms): 14 s on one H200.", "HISS in our DFT code: both charges' relaxations, the points of both curves, and the searches for lower electronic states (145 atoms): 208 s on one H100.", "HISS relaxation of the perfect supercell, and band edges in the primitive cell, in our DFT code (144 atoms): 24 s on one H200.", "r²SCAN in our DFT code: both charges' relaxations, the points of both curves, and the searches for lower electronic states (145 atoms): 839 s on 32 vCPUs (Intel Xeon).", "r²SCAN relaxation of the perfect supercell, and band edges in the primitive cell, in our DFT code (144 atoms): 10 s on 32 vCPUs (AMD EPYC)."]}